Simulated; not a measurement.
{"formula": "RbSr2IO6", "space_group": "R-3", "property": "orbital make-up of the electronic states", "method": {"name": "r²SCAN, with Löwdin's projections of the states", "program": "our DFT code", "known_error": "In our tests on 61 crystals, our DFT code and VASP agreed within 0.05 eV on a centre and 1 point on a share nine times in ten, but another choice of orbitals often changes a share by 10 to 60% of itself, and typically moves a centre by 0.1 eV, or by 0.3 for an early metal's d and 0.7 for a metal's p."}, "notes": ["Our DFT code projects the states on free atoms' orbitals, made orthogonal by Löwdin's method, and our own script averages over energy, so counts and shares are approximate.", "A shell's centre is the mean energy of the middle 80% of its filled states, over all its element's atoms, and its marks are the means around their 10% and 90% points. Its count includes its share of the bonds, so a formally empty shell has one too.", "What a shell has below the lowest energy that is counted, as in the 2s bands of N, O and F, is left out, so its count can be short.", "Energies are from the valence-band top, and states are counted down to −12 eV, or −17 for Rb 4p. A shell may have gaps between its marks, so its centre is a mean and needn't be a level. Weight in a distant band can pull a mark far out, and the centre too.", "The shares of the highest filled and the lowest empty state are means over any states that are degenerate with them. Those within 0.3 eV can differ, since a flatter band nearby can outweigh that state.", "The empty d shell of Sr is projected on for the shares, and not for the counts.", "The d shell of Sr is wide enough to take in part of the neighbours' states, so its weight in the filled states can be too high.", "These states are calculated without spin–orbit coupling, which would split I 5p and Rb 4p.", "The remaining notes are on the crystal's structure and ground state.", "The gap in r²SCAN is typically 20 to 30% too narrow, by our tests."], "caution": "Some of these results are doubtful; see the notes after them.", "values": {"filled_shells": {"Rb 4p": {"electrons_per_atom": 5.9, "centre_eV": -9.05, "lower_mark_eV": -9.3, "upper_mark_eV": -8.4}, "I 5p": {"electrons_per_atom": 1.4, "centre_eV": -5.5, "lower_mark_eV": -5.7, "upper_mark_eV": -5.3}, "O 2p": {"electrons_per_atom": 5.1, "centre_eV": -1.83, "lower_mark_eV": -5.0, "upper_mark_eV": -0.2}}, "shares_within_0.3_eV_of_the_valence_band_top_percent": {"O 2p": 96, "Sr 4d": 2, "the rest": 2}, "shares_within_0.3_eV_of_the_conduction_band_bottom_percent": {"O 2p": 40, "Sr 4d": 4, "the rest": 57}, "shares_of_the_highest_filled_state_percent": {"O 2p": 97, "Sr 4d": 1, "the rest": 2}, "shares_of_the_lowest_empty_state_percent": {"O 2p": 35, "Sr 4d": 3, "the rest": 62}}, "structure": {"cell": {"a": 6.297, "c": 14.43}, "sites": [["Rb", "3a", 0, 0, 0], ["Sr", "6c", 0, 0, 0.2707], ["I", "3b", 0, 0, 0.5], ["O", "18f", -0.0025, 0.2411, 0.423]], "relaxed_in": "r²SCAN", "starting_structure": "a calculated one from the Alexandria database"}, "ground_state": {"method": "r²SCAN", "program": "our DFT code", "energy_above_hull_meV_per_atom": 32, "magnetic_order": "none"}, "notes_on_the_results": {"notes": ["The highest energy at which Rb 4p holds most of the states is −8.57 eV, and the next band begins 2.75 eV above that.", "The rest of the states lies in shells that aren't named, such as most elements' outer s, or in no orbital, as between the atoms. At the conduction-band bottom it is so large that the named shells are a poor description. Most metals' empty p shells aren't projected on, so their neighbours' counts and shares take in part of that weight.", "The remaining notes are on the crystal's structure and ground state.", "The crystal lies 32 meV per atom above another structure of this formula, one built by analogy with a form of NaSr₂IO₆, in space group P2_1/c."]}, "run_times": {"this_property": ["Our DFT code, r²SCAN single point with density of states, 2 runs (10 atoms, 5×5×5 k-mesh, 11×11×11 k-mesh for the density of states): 12 to 14 s each on 16 vCPUs.", "Of these, the runs added for the analysis of the shells (methods run: r²SCAN) used 3.2 vCPU-minutes.", "Of these, the runs added for the analysis of the band edges (methods run: r²SCAN) used 3.7 vCPU-minutes.", "A calculation may also rest on runs that weren't added for it."]}}